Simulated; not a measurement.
{"formula": "Mn2CoIn", "space_group": "Imm2", "property": "magnetocrystalline anisotropy and orbital moments", "method": {"name": "r²SCAN with spin–orbit coupling, in the projected form, by second variation, summed by tetrahedra", "program": "dft", "known_error": "On 20 ferromagnetic metals in our tests, given their measured structures and orders, it had the measured easy direction for 16 and the anisotropy constant within a factor of two for 10, but another order can reverse its sign. r²SCAN has no unique form for spins that can tilt. On 60 random magnets with small cells, in the DFT code but with smearing, older PAW data and coarser k-meshes, the spin–orbit part in its multicollinear form, which we trust less, differed from the projected form's by a median of 21%, and had the other sign for 6. In the projected form, second variation came within 10% of self-consistent runs for 56 of the 58 of those that had both."}, "notes": ["The remaining notes are on the crystal's structure and ground state.", "r²SCAN puts the magnetic metals Cr, Fe and Co too low in energy beside many of their compounds, so one that has been made can seem unstable, most of all where that element is among its competing phases.", "r²SCAN can give a metal moments that are too large, or that the real one lacks, and can choose the wrong order.", "r²SCAN's large moments on Mn made several metals' volumes over 5% too large in our tests."], "structure": {"cell": {"a": 3.29, "b": 4.349, "c": 8.462}, "sites": [["Mn", "2a", 0, 0, 0], ["Mn", "2b", 0, 0.5, 0.2471], ["Co", "2a", 0, 0, 0.5163], ["In", "2b", 0, 0.5, 0.7646]], "relaxed_in": "r²SCAN", "starting_structure": "a calculated one from the Materials Project"}, "values": {"anisotropy_constant_MJ_per_m3": 0.097, "anisotropy_energy_meV_per_magnetic_atom": 0.012, "easy_axis": "a", "hard_axis": "c", "direction_is_clear_of_the_k_point_error": true, "orbital_moments_μB": {"spins along a": {"Mn1": 0.011, "Mn2": 0.009, "Co": 0.07}, "spins along b": {"Mn1": 0.007, "Mn2": 0.012, "Co": 0.065}}}, "ground_state": {"method": "r²SCAN", "program": "dft", "energy_above_hull_meV_per_atom": 124, "magnetic_order": "antiferromagnetic"}, "notes_on_the_results": {"notes": ["In the calculated order, spins are parallel out to 2.55 Å, and opposed in all of the Mn1–Mn2 pairs at 2.70 Å and in none of the Co–Mn1 pairs at 2.73 Å. An element's sites are numbered as they come in the structure. The real crystal's pattern can be another.", "Spin–orbit coupling is added to the collinear state by second variation. In r²SCAN the spin moments within atomic spheres are Mn1 ±3.81, Mn2 ±3.65, Co ±1.79, In ±0.04 μB. The magnetic atoms are taken to be those of Mn1, Mn2 and Co.", "The easiest direction is a. Spins along b cost 0.0123 meV per magnetic atom more, and along c, the hardest, 0.1469. The barrier between the first two is K = 0.097 MJ/m³, to within about 0.015 from the k-points and how they are summed.", "In meV per magnetic atom, the energy along b less that along a is made of +0.0220 from spin–orbit coupling in second variation with smearing, +0.0038 from removing the smearing and −0.0136 from the dipolar fields between the atoms (without a sample's shape). Half the change in each element's spin–orbit energy is Mn +0.0020, Co +0.0200, In +0.0004. That splits what two elements cause together equally between them, and would add up to the first part if second order were exact.", "Orbital moments are means over a site's atoms, projected on orthogonalised (Löwdin) atomic orbitals, in second variation, and positive where parallel to the atom's spin.", "The dipolar part is summed over the spin density of the run without spin–orbit coupling. It leaves out each atom's field on itself, taking an atom to be all the points that lie nearest to it. With touching spheres as the atoms, it would be −0.0157 meV per magnetic atom, in place of −0.0136.", "In its projected form, r²SCAN sees the spin density only along the direction that is being tested, so a tilt of the spins away from that direction has no exchange field.", "The finest k-mesh has 3,168 points. The directions' energies are summed on it by tetrahedra, which have no smearing but converge more slowly with the k-mesh. The density, the spin and orbital moments and the elements' shares have a Gaussian smearing of 0.1 eV. The PAW data and the cutoff, of 561 eV, are the defaults of the DFT code.", "The anisotropy is for 0 K, and includes the dipolar energy. We haven't tested the orbital moments against measurements. The anisotropy belongs to the distorted crystal, and can be quite different in space group F-43m, with which the relaxation began.", "The remaining notes are on the crystal's structure and ground state.", "The crystal's relaxation began in space group F-43m with 4 atoms in the primitive cell, and didn't keep that symmetry."]}, "run_times": {"this_property": ["r²SCAN single point (8 atoms, 396 k-points, spin-polarised): 30 s on 4 vCPUs (Intel Xeon).", "NumPy and SciPy, dipolar sum over the spin density: 3 s on 4 vCPUs (Intel Xeon).", "r²SCAN single point with force-theorem magnetic anisotropy, continued from the converged state (8 atoms, 396 k-points, 3,168-point k-mesh for the non-self-consistent bands, spin-polarised): 7.9 min on 4 vCPUs (Intel Xeon).", "Together these used 34 vCPU-minutes."]}}